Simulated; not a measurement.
{"formula": "K4AgPu3O12", "space_group": "C2/m", "property": "relaxed structure and formation energy", "method": {"name": "r²SCAN+U (U = 1 eV on Pu)", "program": "dft", "known_error": "On 18 oxides and halides of Np and Pu in our tests, each left out of the fit of its elements' energies, it missed measured formation enthalpies by 0.04 eV per atom on average, but, partly against estimated enthalpies, it put some halides 0.05 to 0.27 too low."}, "notes": ["A learned potential took the relaxation's first steps, and DFT finished it. No distortion of lower symmetry was looked for, except any that an order of spins or orbitals brings, so the crystal may be unstable against one.", "The values with spin–orbit coupling rest on a further run, with no atom moved and the spins started along c. All the others leave it out.", "The hull is built from a list of measured and predicted phases of these elements, in the same method. Most of those were relaxed by a learned potential and then loosely by DFT, which in a few left the potential's cell as it was.", "The energies of the metals with a U, and of O₂, F₂ and Cl₂, each have a shift that is fitted to measured formation enthalpies.", "The density takes Pu's mass number as 244.", "A label such as K1 counts that element's sites, in the structure's order.", "The formation energy is relative to bcc K, fcc Ag, Pu's fitted energy and O₂'s fitted energy.", "The moments on plutonium are the spins alone, without the orbital moment, which opposes the spin and is usually as large or larger. The real moments on plutonium, and their order, may be quite different, or they may vanish.", "Plutonium has no stable isotope, so this crystal is radioactive.", "The formation energy isn't corrected for spin–orbit coupling.", "In our tests on NpO₂ and PuO₂, the gap in r²SCAN+U was 0.9 to 1.4 eV too narrow (against the measured gaps in McCleskey et al., J. Appl. Phys. 113, 013515, 2013).", "With spin–orbit coupling a gap in r²SCAN+U is usually too narrow, so it needn't be nearer the real one than the gap without.", "r²SCAN+U can choose the wrong magnetic order, or give one to a crystal that really has none.", "With a U, an order of the f orbitals can distort a crystal far more than it really does."], "caution": "Some of these results are doubtful; see the notes after them.", "structure": {"cell": {"a": 12.091, "b": 12.092, "c": 8.531, "beta": 90.01}, "sites": [["K", "4i", 0.25, 0, 0.2494], ["K", "4i", 0.2503, 0, 0.7497], ["K", "8j", 0.0002, 0.25, 0.7498], ["Ag", "2a", 0, 0, 0], ["Ag", "2d", 0, 0.5, 0.5], ["Pu", "2b", 0, 0.5, 0], ["Pu", "2c", 0, 0, 0.5], ["Pu", "4e", 0.25, 0.25, 0], ["Pu", "4f", 0.25, 0.25, 0.5], ["O", "4i", 0.0075, 0, 0.2796], ["O", "4i", 0.4933, 0, 0.2205], ["O", "8j", 0.1205, 0.379, 0.0081], ["O", "8j", 0.1209, 0.1206, 0.5086], ["O", "8j", 0.1397, 0.3566, 0.4948], ["O", "8j", 0.1432, 0.1399, 0.9919], ["O", "8j", 0.2499, 0.242, 0.25]], "relaxed_in": "r²SCAN+U (U = 1 eV on Pu)", "before_relaxation": {"source": "a calculated one from the Alexandria database", "space_group": "Im-3m", "cell": {"a": 8.617}, "sites": [["K", "8c", 0.25, 0.25, 0.25], ["Ag", "2a", 0, 0, 0], ["Pu", "6b", 0, 0.5, 0.5], ["O", "12d", 0.25, 0, 0.5], ["O", "12e", 0.2807, 0, 0]]}}, "values": {"formation_energy_eV_per_atom": -2.298, "energy_above_hull_meV_per_atom": 14, "band_gap_eV": 1.1, "density_g_per_cm3": 6.33, "volume_Å3_per_atom": 15.59, "magnetic_order": "ferromagnetic", "kind_of_order_is_decided_in_this_method": false, "net_moment_μB_per_formula_unit": 5.0, "band_gap_with_spin_orbit_eV": 0.89, "dimensions_of_bonding": 3, "is_polar": false, "nearest_neighbours_Å": {"Pu–O": 1.86, "Ag–O": 2.39, "K–O": 2.93}, "neighbours": {"K1, K2 and K3": "12 O at 2.93 to 3.13 Å [KO₁₂ cuboctahedron]", "Ag1 and Ag2": "6 O at 2.39 to 2.42 Å [AgO₆ octahedron]", "Pu1 and Pu2": "6 O at 1.88 to 2.07 Å [PuO₆ octahedron]", "Pu3 and Pu4": "6 O (2 at 1.86 and 4 at 2.13 to 2.21 Å, the nearest two 180° apart) [PuO₆ octahedron, uneven bonds]", "O1, O2, O5 and O6": "1 Pu at 1.86 to 1.88 Å, 1 Ag at 2.39 to 2.42 Å and 4 K at 2.94 to 3.13 Å", "O3, O4 and O7": "2 Pu at 2.07 to 2.21 Å (175 to 176° apart) and 4 K at 2.93 to 3.12 Å"}, "shortest_distances_of_other_pairs_Å": {"K–Ag": 3.7, "K–Pu": 3.7}, "lowest_mixture_of_other_formulas": [{"formula": "K2Pu2O7", "space_group": "P-1", "share_of_atoms": 0.55, "formation_energy_eV_per_atom": -2.598, "structure_is_by_analogy": true}, {"formula": "K2PuO4", "space_group": "I4/mmm", "share_of_atoms": 0.35, "formation_energy_eV_per_atom": -2.456, "structure_is_from": "the Materials Project"}, {"formula": "AgO", "space_group": "P2_1/c", "share_of_atoms": 0.1, "formation_energy_eV_per_atom": -0.23, "structure_is_from": "the Materials Project"}], "energy_above_that_mixture_meV_per_atom": 14}, "notes_on_the_results": {"notes": ["Opposed spins lay about as low or lower in the rougher runs, and that order may not have been relaxed in the structure by which parallel spins then gained, so the kind of order isn't decided.", "The crystal's relaxation began in space group Im-3m with 20 atoms in the primitive cell, and didn't keep that symmetry.", "Through its 6 O, each Ag shares corners with 6 Pu. Through its 6 O, each Pu shares corners with 2 Ag and 4 Pu (Pu–O–Pu 175 to 176°). That count leaves out K.", "Another structure of this formula, one from Alexandria in space group I4/mmm, lies 1 meV per atom below the crystal, which counts as a tie, and has nearly the same volume.", "Occupations of the f shells' natural orbitals, out of 1 for each spin, with U = 1 eV on Pu: Pu3, majority 0.99, 0.97, 0.62, 0.32, 0.29, 0.23, 0.18 and minority 0.47, 0.24, 0.22, 0.15 × 2, 0.07, 0.00; Pu4, majority 0.99, 0.97, 0.62, 0.33, 0.29, 0.23, 0.18 and minority 0.47, 0.24, 0.22, 0.15 × 2, 0.07, 0.00; Pu2, majority 0.99, 0.60, 0.46, 0.42, 0.27, 0.25, 0.20 and minority 0.49, 0.30 × 2, 0.22 × 2, 0.17, 0.00; Pu1, majority 0.99, 0.60, 0.46, 0.42, 0.27, 0.25, 0.20 and minority 0.49, 0.30 × 2, 0.22 × 2, 0.17, 0.00. These 5f orbitals are found without spin–orbit coupling, which would mix them, so the real states are combinations of them.", "The electrons with a U may settle in several states, and this is the lowest that a search found in this cell. The orbitals with a U have less symmetry than the starting structure, and the atoms were free to follow.", "Whether the band gap is direct is left open, since the calculated cell is nearly 8 copies of a smaller one, whose bands it folds together.", "Its band edges weren't searched for again with spin–orbit coupling, so its gap with that may be too wide."]}, "run_times": {"relaxation_and_ground_state": ["The learned potential PET-OMat, first guess at the structure, which DFT may not use (20 atoms): 11 s on 4 vCPUs (AMD EPYC).", "r²SCAN+U single point, 7 runs (20 atoms): from 39 s to 7.5 min (both of those: 3×3×3 k-mesh, spin-polarised) on 4 vCPUs (Intel Xeon), summing to 18 min.", "r²SCAN+U single point, 28 runs (spin-polarised): from 11 s (20 atoms, 3×3×3 k-mesh, light settings) to 5.8 min (40 atoms, 54 k-points, light settings) on 16 vCPUs, summing to 42 min.", "r²SCAN+U search for the lowest filling of the orbitals, 4 runs (spin-polarised, light settings): from 5.1 min (20 atoms, 2×2×2 k-mesh) to 19 min (20 atoms, 8 k-points) on 4 vCPUs (Intel Xeon), summing to 44 min.", "r²SCAN+U relaxation, 11 runs (spin-polarised): from 1.9 min (20 atoms, 5×5×5 k-mesh, 5 steps) to 43 min (40 atoms, 32 k-points, 24 steps) on 16 vCPUs (Intel Xeon), summing to 2.3 h.", "r²SCAN+U relaxation, 2 runs (54 k-points, spin-polarised): 29 min (80 atoms, 4 steps) and 46 min (40 atoms, 6 steps) on 32 vCPUs (Intel Xeon).", "r²SCAN+U relaxation, with its SCF unconverged (40 atoms, 54 k-points, spin-polarised, 3 steps): 19 min on 16 vCPUs (Intel Xeon).", "r²SCAN+U single point with band energies, 3 runs (40 atoms, spin-polarised): from 1.9 min (12 k-points, bands at 14 k-points) to 4.0 min (54 k-points, bands at 24 k-points) on 16 vCPUs (Intel Xeon), summing to 9.7 min.", "r²SCAN+U+SOC single point with band energies (40 atoms, 12 k-points, bands at 14 k-points): 17 min on 16 vCPUs (Intel Xeon).", "Together these used 105 vCPU-hours."]}}